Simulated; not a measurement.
{"formula": "Sn2GeF8", "space_group": "C2/m", "property": "refractive index and optical absorption", "method": {"name": "r²SCAN+rVV10 by independent particles, moved to HSE06's gap, without excitons, local fields, phonons or spin–orbit coupling", "program": "dft", "known_error": "In our tests on 54 crystals with direct gaps over 1.2 eV, it missed the refractive index measured below the gap by 3% on average, while Abbe numbers were about a quarter too high, and absorption near the edge was often only half the measured."}, "notes": ["Local fields would lower the index and the absorption most for light polarised perpendicular to its layers. In our tests on four layered semiconductors, that index less the one within the layers was 0.2 to 0.6 too high, so a large birefringence may be half the real one, and a small one many times too small or of the wrong sign.", "The onsets rest on HSE06's gap, which is too narrow in such halides, and leave out excitons, which lower a real edge and so take back part of that error. In our tests on five, that gap lay from 1.5 eV under the measured edge of absorption to 0.3 above it.", "Coordinates of k are in the reciprocal axes of the conventional cell.", "The remaining notes are on the crystal's structure and ground state.", "The gap of a halide in r²SCAN+rVV10 is typically 25 to 35% too narrow, by our tests."], "values": {"refractive_index_at_long_wavelengths": 1.67, "electronic_permittivity": 2.79, "refractive_index_at_589_nm": 1.7, "refractive_index_at_589_nm_by_polarisation": {"at 29° from c": 1.66, "along b": 1.72, "at 13° from a": 1.73}, "birefringence_at_long_wavelengths": 0.058, "birefringence_at_589_nm": 0.072, "abbe_number": 27, "onset_of_direct_absorption_at_1_per_μm_eV": 5.03, "onset_above_band_gap_eV": 0.11, "onset_of_direct_absorption_at_10_per_μm_eV": 5.11, "direct_absorption_at_589_nm_per_μm": 0, "efficiency_of_an_ideal_solar_cell_0.5_μm_thick_by_direct_absorption_percent": 0.0}, "structure": {"cell": {"a": 9.406, "b": 7.13, "c": 5.32, "beta": 105.67}, "sites": [["Sn", "4i", 0.355, 0, 0.7097], ["Ge", "2a", 0, 0, 0], ["F", "4i", 0.1148, 0, 0.7795], ["F", "4i", 0.3999, 0, 0.1167], ["F", "8j", 0.1152, 0.1785, 0.1966]], "relaxed_in": "r²SCAN+rVV10", "starting_structure": "a calculated one from the Alexandria database"}, "ground_state": {"method": "r²SCAN+rVV10", "program": "dft", "energy_above_hull_meV_per_atom": 24, "magnetic_order": "none"}, "notes_on_the_results": {"notes": ["Every transition is moved up by 0.78 eV, which makes the least direct gap 5.03 eV, as in HSE06. The band gap in HSE06 is 4.91 eV, and without phonons nothing is absorbed between the two.", "The transition across r²SCAN+rVV10's least direct gap, at a point near k = (0.02, 0.53, −0.01), is allowed: its Kane energy 2|p|²/m is 1.39 eV, as a mean over polarisations.", "Some polarisation reaches 1 per μm at 5.03 eV, and at 5.13 eV all of them do, a spread of 0.10 eV. The first polarisation lies at 6° from a and the last along b, 90° apart.", "Up to 12 eV, the mean ε₂, smoothed, has peaks of 3.9 at 6.1 eV, 2.4 at 7.3 eV and 2.2 at 9.0 eV."]}, "run_times": {"this_property": ["HSE06 single point with band energies (11 atoms, 36 k-points, bands at 9 k-points): 18 s on 16 vCPUs (AMD EPYC).", "r²SCAN+rVV10 single point with independent-particle optics, 2 runs (11 atoms, 105 k-points): 20 s (1 k-point for the optics, 21 empty bands) and 7.6 min (36 empty bands) on 4 vCPUs (AMD EPYC).", "Together these used 36 vCPU-minutes."]}}